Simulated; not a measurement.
{"formula": "MnHPO3", "space_group": "P2_1/c", "property": "effective masses", "method": {"name": "r²SCAN+U without spin–orbit coupling or phonons, as the bare bands' conductivity masses, averaged over each edge's carriers at 300 K", "program": "The DFT code and BoltzTraP2 26.3.1"}, "notes": ["A carrier's mass is the harmonic mean over directions.", "The distance to the next band is the least at one k-point, among the states within 0.1 eV of the edge.", "The moments are held in their order, which a real crystal may have lost at 300 K. Another order, even of nearly the same energy, can halve or double a heavy mass.", "Values are capped at 50 mₑ. A heavier mass is only rough, and the interpolation's noise can make it far too light.", "These masses can depend strongly on the U, and with the same U two codes differed by a quarter in one of our tests. Real carriers in such a crystal may hop as small polarons, which are left out.", "Coordinates of k are in the reciprocal axes of the conventional cell.", "The remaining notes are on the crystal's structure and ground state.", "In our tests on oxides of divalent Mn or Ni, the gap in r²SCAN with a U was mostly too narrow, by up to 1.8 eV.", "r²SCAN+U can choose the wrong magnetic order, or give one to a crystal that really has none."], "caution": "Some of these results are doubtful; see the notes after them.", "structure": {"cell": {"a": 8.078, "b": 8.226, "c": 10.428, "beta": 124.89}, "sites": [["Mn", "4e", 0.027, 0.2083, 0.0127], ["Mn", "4e", 0.3219, 0.134, 0.8759], ["H", "4e", 0.2709, 0.5806, 0.877], ["H", "4e", 0.4007, 0.5062, 0.1449], ["P", "4e", 0.0919, 0.0074, 0.314], ["P", "4e", 0.4479, 0.6477, 0.2341], ["O", "4e", 0.0153, 0.5134, 0.3645], ["O", "4e", 0.0437, 0.084, 0.6518], ["O", "4e", 0.1493, 0.1746, 0.3934], ["O", "4e", 0.2833, 0.7288, 0.6411], ["O", "4e", 0.3483, 0.2081, 0.2273], ["O", "4e", 0.4687, 0.5917, 0.3838]], "relaxed_in": "r²SCAN+U (U = 1.7 eV on Mn)", "starting_structure": "a measured one from the Crystallography Open Database"}, "values": {"electron_mass_mₑ": 5.3, "electron_masses_by_direction_mₑ": {"at 7° from a": 2.9, "along b": 9.1, "at 7° from the normal to the ab plane": 9.3}, "electron_density_of_states_mass_mₑ": 5.9, "effective_density_of_conduction_states_at_300_K_per_cm3": 3.6e+20, "conduction_bottom_at": "near k = (0.02, 0.29, 0.19)", "distance_to_the_next_conduction_band_of_its_spin_eV": 0.04, "hole_mass_mₑ": 33, "hole_masses_by_direction_mₑ": {"at 16° from the normal to the ab plane": 14, "at 16° from a": "over 50", "along b": "over 50"}, "hole_density_of_states_mass_mₑ": 14, "effective_density_of_valence_states_at_300_K_per_cm3": 1.4e+21, "valence_top_at": "zone-boundary point k = (0.5, 0, −0.5)", "distance_to_the_next_valence_band_of_its_spin_eV": 0.05}, "ground_state": {"method": "r²SCAN+U", "program": "dft", "energy_above_hull_meV_per_atom": 0, "magnetic_order": "antiferromagnetic"}, "notes_on_the_results": {"notes": ["Holes, whose edge lies at the zone-boundary point k = (0.5, 0, −0.5): 14.5 mₑ at 16° from the normal to the ab plane, 63 at 16° from a and 200 along b, with a harmonic mean of 33.4. Their density-of-states mass, with all bands and valleys, is 14.3 mₑ. At the edge's own wavevector, the next band of its spin lies 0.11 eV lower. Among the states within 0.1 eV of the edge, that vertical distance falls to about 0.05 eV."], "on_the_method": {"known_error": "We have no test on magnets or on bands as narrow as its electrons' and holes', whose masses depend strongly on the functional and the U, and whose real carriers often hop as small polarons."}}, "run_times": {"this_property": ["r²SCAN+U single point with band energies, 8 runs (48 atoms, 72 k-points, spin-polarised): from 49 s (bands at 1 k-point) to 3.7 min (bands at 160 k-points) on 16 vCPUs, summing to 19 min.", "BoltzTraP2, band interpolation and Boltzmann transport (48 atoms, 24 bands, 409 irreducible k-points): 9 s on 4 vCPUs (Intel Xeon).", "Together these used 5.1 vCPU-hours."]}}